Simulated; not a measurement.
{"property": "binding energies and charge levels of a defect pair", "host": "diamond", "formula": "C", "space_group": "Fd-3m", "defect": "B on a site of C next to P on a site of C", "symbol": "B_C–P_C", "method": "The defects' values and the gaps are calculated by DFT, and not measured. The main ones are the hybrid HSE06's, with r²SCAN's beside them where those were obtained. The program is the DFT code, a plane-wave PAW code, at 420 eV, with one mean-value k-point in each supercell. In every functional the cell is held at r²SCAN's lattice, and the host's sites and the distances between them are r²SCAN's. At each charge r²SCAN relaxed many starts in the small cell (sites, bonds made or broken, spins and random moves), and the best of those in the main cell. HSE06 then relaxed the best few at the charges that might be stable, with further starts where a carrier might settle on one atom. In the main cell the lowest states' energies add r²SCAN's change from that k-point to a 2×2×2 mesh. Charged cells have Kumagai and Oba's correction (Phys. Rev. B 89, 195205), by our own code, with the static permittivity. Band edges are the perfect crystal's in the same functional, a hybrid's from a coarse mesh plus r²SCAN's change to a fine one, and they aren't shifted to the measured gap. As a check of the size, r²SCAN's lowest structures were relaxed again in the large cell. There is no spin–orbit coupling, dispersion term or vibrational energy. Each run's spin is collinear and fixed. Open shells with no net spin were tried only on dangling bonds in a covalent crystal, or where some moments had turned over by themselves. Holes on separate anions were mostly tried only with parallel spins, so their net spin is undecided.", "known_error": "Against 60 measured levels of pairs, most of them in Si and none a deep one in an oxide, this method's HSE06 missed by 0.09 eV on average and by at most 0.42, so close levels or spins may be in the wrong order, and 14 of the 60 came out metastable or at or beyond a band's edge. Against 18 measured binding energies HSE06 missed by 0.21 eV on average and by at most 0.74, nearly always binding too strongly. Other functionals' values weren't checked against measurements. Levels in wide-gap oxides and nitrides are probably less sure, since they move with the share of exact exchange. The large cell moved about 95% of r²SCAN's levels and bindings by 0.09 eV or less, though it tends to move a layered host's further. Searching 61 defects again, with three times the random moves, found a lower state in HSE06 for 5 of them, by 0.2 to 0.5 eV, and at 7 of 183 stable charges.", "definitions": "The two parts are nearest neighbours of their kinds of site, and an interstitial lies beside its partner or on an atom beside it. A binding energy is the separate parts' energy less the pair's, so it's positive where they attract. At a fixed charge the parts share it in the cheapest way that their counted states allow, which may leave a hole (h⁺) or an electron (e⁻) to the crystal. At a given Fermi level each has its own stable charge, and electrons come and go at that level. A neutral defect is the lowest of its neutral state and its charged ones with their carriers given to the crystal, at the band's edge or self-trapped. Each charge has the lowest sites, shape and spin that were found for it, so a level may join states on unlike sites. Levels are thermodynamic. Stable charges, structures and unlabelled values are HSE06's. A level at or just beyond an edge is of a localised state, and may lie inside the real gap, above all where HSE06's is too narrow. Another functional's values are for the same charges, from its own valence band, and may lie outside its own gap. They're left out where no such state was obtained in it, or its lowest isn't counted. A state isn't counted if a carrier has over 30% of its weight spread on the far half of the atoms, so shallow, hydrogen-like levels are missing, and such a donor or acceptor shows as charged across the gap. Nor is one in which the host breaks down at an extreme charge, by joining its anions with more holes than the parts bring or by further atoms leaving their sites, though most that have a milder charge's shape do count, as do most pairs with v_O at +2. Such states weren't searched in full. A state's energy is its cell's less the perfect cell's, with its electrons exchanged at the valence band's top and no reservoir for its atoms. Its nearest atoms are in Å from its middle. An atom's moment is the spin in its share of the cell, which can be a neighbour's dangling bond's. A small v is a vacancy.", "notes_with_values_in_HSE06_unless_they_name_another_method": ["Some of these results are doubtful; see the notes after them."], "band_gap_eV": {"HSE06": 5.3, "r2SCAN": 4.36}, "binding_energies": {"at_fixed_charge": [{"reaction": "B_C(-1) + P_C(+1) → B_C–P_C(0)", "binding_eV": {"HSE06": 0.9, "r2SCAN": 0.86, "r2SCAN_in_the_large_cell": 0.87}}], "by_fermi_level_in_HSE06": [{"fermi_level": "the valence band's top", "reaction": "B_C(-1) + P_C(+1) → B_C–P_C(0)", "binding_eV": {"HSE06": 0.9}}, {"fermi_level": "mid-gap", "reaction": "B_C(-1) + P_C(+1) → B_C–P_C(0)", "binding_eV": {"HSE06": 0.9}}, {"fermi_level": "the conduction band's bottom", "reaction": "B_C(-1) + P_C(0) → B_C–P_C(0) + e⁻", "binding_eV": {"HSE06": 0.42}}], "between_neutral_defects_in_HSE06": {"binding_eV": {"HSE06": 5.72}, "with_their_carriers_in_the_crystal": ["B_C(-1)"]}, "further_apart_in_r2SCAN": {"charge": 0, "about": "Some pairings beyond nearest neighbours, on the nearest pair's kinds of site, each relaxed once at its spin, with no search. A negative energy means that it's bound more strongly.", "pairings": [{"sites_apart_Å": 2.52, "energy_above_the_nearest_pair_eV": {"r2SCAN": -0.27}}, {"sites_apart_Å": 2.95, "energy_above_the_nearest_pair_eV": {"r2SCAN": -0.04}}, {"sites_apart_Å": 3.56, "energy_above_the_nearest_pair_eV": {"r2SCAN": 0.13}}]}}, "stable_charges_in_HSE06": [0], "charge_transition_levels": [], "parts_alone": {"B_C": {"stable_charges_in_HSE06": [-1], "charge_transition_levels": []}, "P_C": {"stable_charges_in_HSE06": [1, 0], "charge_transition_levels": [{"transition": "(+1/0)", "above_valence_band_eV": {"HSE06": 4.82, "r2SCAN": 4.09, "r2SCAN_in_the_large_cell": 4.04}, "below_conduction_band_in_HSE06_eV": 0.49}]}}, "states": [{"method": "HSE06, with r²SCAN's change to the finer mesh in its energy", "charge": 0, "stable_for_fermi_levels_eV": [0.0, 5.3], "net_spin_μB": 0, "structure": "One B lies on a 4-fold site of C, with 3 C at 1.56 Å and 1 P at 1.73 Å. One P lies on a 4-fold site of C, with 3 C at 1.70 Å and 1 B at 1.73 Å. Those two atoms are 1.73 Å apart.", "energy_eV": {"HSE06": -406.945}, "of_which_Kumagai_Oba_correction_eV": 0, "nearest_atoms": ["B 0.50 -0.50 0.50", "P -0.50 0.50 -0.50", "C -0.53 -1.33 1.33", "C 1.33 0.53 1.33", "C 1.33 -1.33 -0.53", "C 0.46 1.49 -1.49", "C -1.49 -0.46 -1.49", "C -1.49 1.49 0.46"]}, {"method": "HSE06, with r²SCAN's change to the finer mesh in its energy", "charge": -1, "stable_for_fermi_levels_eV": null, "net_spin_μB": 1, "structure": "One B lies on a 4-fold site of C, with 3 C at 1.56 Å and 1 P at 1.72 Å. One P lies on a 4-fold site of C, with 3 C at 1.70 to 1.72 Å and 1 B at 1.72 Å. Those two atoms are 1.72 Å apart. Its largest moments, in μB, are 0.11 on P.", "energy_eV": {"HSE06": -401.192}, "of_which_Kumagai_Oba_correction_eV": 0.168}], "search": {"charges_tried": [-2, -1, 0, 1, 2], "r2SCAN_relaxations_in_the_small_cell": 183, "r2SCAN_relaxations_in_the_main_cell": 7, "HSE06_relaxations": 2}, "host_crystal": {"lattice": "relaxed in r²SCAN", "primitive_cell_Å": ["0.0000 1.7800 -1.7800", "-1.7800 -1.7800 0.0000", "0.0000 1.7800 1.7800"], "atoms_Å": ["C -1.3350 0.4450 -1.3350", "C -0.4450 1.3350 1.3350"], "static_permittivity_in_r2SCAN_xx_yy_zz": [5.8, 5.8, 5.8], "supercells": {"small": {"atoms": 96, "nearest_image_Å": 8.7}, "main": {"atoms": 216, "nearest_image_Å": 10.7, "matrix": [[-3, 0, 3], [-3, 0, -3], [-3, -6, -3]], "k_point": [0.23, -0.23, -0.25]}, "large": {"atoms": 512, "nearest_image_Å": 14.2}}}, "notes_on_the_results": {"notes_with_values_in_HSE06_unless_they_name_another_method": ["B_C(0) has a state whose carrier is too diffuse for this cell (32% of it is on the far half of the atoms), which isn't counted. As the cell gives it, it would be stable by up to 0.30 eV, so a level near that band may be missing."]}, "run_times": ["search of many r²SCAN relaxations, four at a time, in the small cell, 9 runs (96 atoms): 155 to 647 s each on 16 vCPUs (AMD EPYC).", "r²SCAN relaxation, in the main cell, 11 runs: 26 to 92 s each on 8 vCPUs (AMD EPYC).", "HSE06 band edges, in the primitive cell (2 atoms): 8 s on 32 vCPUs (AMD EPYC).", "r²SCAN band edges, in the primitive cell, 2 runs (2 atoms): 6 to 27 s each on 32 vCPUs (AMD EPYC).", "HSE06 relaxation, in the main cell, 3 runs: 4 to 9 s each on one H100.", "r²SCAN single point, in the main cell on 2×2×2 k-points, 8 runs: 34 to 102 s each on 16 vCPUs (AMD EPYC).", "r²SCAN single point, in the main cell, 2 runs: 20 to 42 s each on 8 vCPUs (AMD EPYC).", "r²SCAN relaxation, in the large cell: 44 s on 32 vCPUs (AMD EPYC).", "r²SCAN relaxation, in the large cell: 5 s on one H100."]}